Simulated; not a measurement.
{"formula": "RbMnF3", "space_group": "Pm-3m", "property": "orbital make-up of the electronic states", "method": {"name": "r²SCAN+U (U = 1.7 eV on Mn), with Löwdin's projections of the states", "program": "our DFT code", "known_error": "In our tests on eleven compounds of Cr to Ni, VASP's U, which acts on other orbitals than our DFT code's, gave the d states 1 to 9 points more of the valence edge, in one made the lowest empty state another band's, and moved the d states' centre up by up to 0.4 eV and the anion's p down by up to 0.6 in the five where those were compared, while another choice of orbitals often changes a share by 10 to 60% of itself."}, "notes": ["Our DFT code projects the states on free atoms' orbitals, made orthogonal by Löwdin's method, and our own script averages over energy, so counts and shares are approximate.", "A shell's centre is the mean energy of the middle 80% of its filled states, over all its element's atoms, and its marks are the means around their 10% and 90% points. Its count includes its share of the bonds, so a formally empty shell has one too.", "What a shell has below the lowest energy that is counted, as in the 2s bands of N, O and F, is left out, so its count can be short.", "Energies are from the valence-band top, and states are counted down to −12 eV, or −17 for Rb 4p. A shell may have gaps between its marks, so its centre is a mean and needn't be a level. Weight in a distant band can pull a mark far out, and the centre too.", "The U lowers the filled states of the shell that it acts on and raises the empty ones, so these figures depend on its size.", "The shares of the highest filled and the lowest empty state are means over any states that are degenerate with them. Those within 0.3 eV can differ, since a flatter band nearby can outweigh that state.", "These states are calculated without spin–orbit coupling, which would split Rb 4p.", "The remaining notes are on the crystal's structure and ground state.", "In our tests on five chlorides and bromides, the gap in r²SCAN with a U was up to 1.5 eV too narrow. We have tested no fluoride, whose gap may be several eV too narrow.", "r²SCAN+U can choose the wrong magnetic order, or give one to a crystal that really has none."], "caution": "Some of these results are doubtful; see the notes after them.", "structure": {"cell": {"a": 4.244}, "sites": [["Rb", "1a", 0, 0, 0], ["Mn", "1b", 0.5, 0.5, 0.5], ["F", "3c", 0, 0.5, 0.5]], "relaxed_in": "r²SCAN+U (U = 1.7 eV on Mn)", "starting_structure": "a calculated one from the Materials Project"}, "values": {"filled_shells": {"Rb 4p": {"electrons_per_atom": 6.0, "centre_eV": -9.34, "lower_mark_eV": -9.5, "upper_mark_eV": -9.1}, "Mn 3d": {"electrons_per_atom": 5.2, "centre_eV": -1.52, "lower_mark_eV": -4.8, "upper_mark_eV": 0.0}, "F 2p": {"electrons_per_atom": 5.8, "centre_eV": -3.86, "lower_mark_eV": -5.2, "upper_mark_eV": -2.6}}, "shares_within_0.3_eV_of_the_valence_band_top_percent": {"Mn 3d": 73, "F 2p": 24, "the rest": 3}, "shares_within_0.3_eV_of_the_conduction_band_bottom_percent": {"F 2p": 2, "the rest": 98}, "shares_of_the_highest_filled_state_percent": {"Mn 3d": 71, "F 2p": 27, "the rest": 2}, "shares_of_the_lowest_empty_state_percent": {"the rest": 100}}, "ground_state": {"method": "r²SCAN+U", "program": "our DFT code", "energy_above_hull_meV_per_atom": 0, "magnetic_order": "antiferromagnetic"}, "notes_on_the_results": {"notes": ["The highest energy at which Rb 4p holds most of the states is −9.15 eV, and the next band begins 3.05 eV above that.", "The rest of the states lies in shells that aren't named, such as most elements' outer s, or in no orbital, as between the atoms. At the conduction-band bottom it is so large that the named shells are a poor description. Most metals' empty p shells aren't projected on, so their neighbours' counts and shares take in part of that weight."]}, "run_times": {"this_property": ["Our DFT code, r²SCAN+U single point with density of states (10 atoms, 5×5×5 k-mesh, 12×12×12 k-mesh for the density of states, spin-polarised): 11 s on 16 vCPUs (AMD EPYC)."]}}